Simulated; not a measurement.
{"formula": "MnSnGeO6", "space_group": "P4_2nm", "property": "electronic permittivity and Born charges", "method": {"name": "HSE06 perturbation theory, with the ions held, on the structure from r²SCAN+U (U = 1.7 eV on Mn), in its magnetic order", "program": "dft", "known_error": "In our tests of HSE06 on 15 magnetic insulators, beside four in which it gave no value or didn't finish, the electronic permittivity was typically 6% from the measured one, and no crystal's mean error was much over 10%, except in two compounds of Eu, whose values were 20 and 51% too high."}, "notes": ["The indices and the reflectance, at normal incidence, hold well below the gap and above the vibrations, and the polarisability is by Clausius and Mossotti's relation. A single permittivity is a mean over directions, and the single index and the reflectance follow from the mean electronic permittivity. The principal indices are listed lowest first, and the birefringence is their spread.", "Tensors have x along a and y in the plane of a and b, and a Born tensor is that of the atom at its site's listed position, with a row for each direction of the field. An element's sites are numbered in the structure's order.", "The structure's stability wasn't tested in HSE06.", "The values leave out spin–orbit coupling.", "The remaining notes are on the crystal's structure and ground state.", "In our tests on oxides, the gap in r²SCAN with a U missed measured ones by 0.5 eV on average, and was about as often too wide as too narrow.", "r²SCAN+U can choose the wrong magnetic order, or give one to a crystal that really has none."], "caution": "Some of these results are doubtful; see the notes after them.", "structure": {"cell": {"a": 4.526, "c": 8.97}, "sites": [["Mn", "2a", 0, 0, 0], ["Sn", "2a", 0, 0, 0.3329], ["Ge", "2a", 0, 0, 0.6657], ["O", "4c", 0.1815, 0.1815, 0.8316], ["O", "4c", 0.2003, 0.2003, 0.5096], ["O", "4c", 0.2014, 0.2014, 0.1571]], "relaxed_in": "r²SCAN+U (U = 1.7 eV on Mn)", "starting_structure": "a calculated one from the Alexandria database"}, "values": {"electronic_permittivity": 5.26, "refractive_index": 2.29, "principal_refractive_indices": [2.239, 2.239, 2.398], "birefringence": 0.159, "reflectance_below_the_gap": 0.154, "electronic_polarisability_Å3_per_formula_unit": 12.9, "electronic_permittivity_tensor": [[5.01, 0, 0], [0, 5.01, 0], [0, 0, 5.75]], "born_charges_e": [{"site": "Mn", "mean": 4.6, "tensor": [[4.35, -0.92, 0], [-0.92, 4.35, 0], [0, 0, 5.08]]}, {"site": "Sn", "mean": 4.56, "tensor": [[4.43, -0.56, 0], [-0.56, 4.43, 0], [0, 0, 4.82]]}, {"site": "Ge", "mean": 4.69, "tensor": [[4.63, -0.72, 0], [-0.72, 4.63, 0], [0, 0, 4.83]]}, {"site": "O1", "mean": -2.27, "tensor": [[-1.98, -0.69, 0.38], [-0.69, -1.98, 0.38], [0.47, 0.47, -2.86]]}, {"site": "O2", "mean": -2.38, "tensor": [[-2.65, -1.44, 0.16], [-1.44, -2.65, 0.16], [0.06, 0.06, -1.84]]}, {"site": "O3", "mean": -2.27, "tensor": [[-2.07, -0.87, -0.44], [-0.87, -2.07, -0.44], [-0.55, -0.55, -2.66]]}]}, "ground_state": {"method": "r²SCAN+U", "program": "dft", "energy_above_hull_meV_per_atom": 42, "magnetic_order": "ferromagnetic"}, "notes_on_the_results": {"notes": ["Where the gap without exact exchange is narrow or closed, as it is here, HSE06's electronic permittivity can be far off."]}, "run_times": {"this_property": ["HSE06 single point (18 atoms, 75 k-points, spin-polarised): 49 s on 16 vCPUs (AMD EPYC).", "HSE06 DFPT permittivity and Born charges with their ground state (18 atoms, 75 k-points, further k-points of its own for the field's response, spin-polarised): 4.3 min on 32 vCPUs (AMD EPYC).", "Together these used 2.5 vCPU-hours."]}}